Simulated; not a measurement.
{"title": "Selective deposition: MoCl₅ [molybdenum pentachloride] on a layer of the inhibitor CF₃COOH [trifluoroacetic acid] on bare W(110)", "layer": {"each_molecule_binds_by": "CF₃COOH → C₂OF₃* + O* + ½ H₂", "molecules_in_the_full_cell": 5, "molecules_per_nm2": 3.4, "note": "The layer is taken as given here, whether or not it would form and last at a process's temperature."}, "notation": "A star marks what is bound to the surface, and an inhibitor's group is written as its formula in square brackets.", "series": [{"series": "Selective deposition: MoCl₅ [molybdenum pentachloride] on a layer of CF₃COOH [trifluoroacetic acid] on each surface", "what_changes": "the surface"}, {"series": "Selective deposition: each precursor on a layer of CF₃COOH [trifluoroacetic acid] on bare W(110)", "what_changes": "the precursor"}, {"series": "Selective deposition: MoCl₅ [molybdenum pentachloride] on a layer of each inhibitor on bare W(110)", "what_changes": "the inhibitor"}], "method": {"slab": "The slab was cut from the bulk crystal, with 4 atomic layers. The lowest 2 are held at the bulk's places. Its pattern was then repeated in a wider cell. Learned potentials proposed the layer's packing. For this record DFT relaxed all but the 42 held atoms of the slab's 119 (W₈₄C₁₀O₁₀F₁₅), in a periodic cell of 12.94 by 12.94 Å at 118° (1.48 nm²) that is 27.5 Å high. Those atoms and that height are the full layer's.", "dft": "Plane-wave PAW DFT, with a cutoff of 570 eV (around which the plane waves fade out), a 2×2 mesh of k-points shifted from Γ by 0.5 and 0.5 of a step, Gaussian smearing of 0.2 eV and a dipole correction. Each gas is one molecule in a box, at the same cutoff. Structures were converged on r²SCAN+rVV10's own forces, to 0.05 eV/Å, or at worst 0.1, unless a doubt says otherwise, by our optimiser, in which a learned potential only chooses the next point. Each energy is then a single point with a search for lower electronic states, magnetic ones included. The values in optB88-vdW and rev-vdW-DF2 are such single points on r²SCAN+rVV10's structures, and not those methods' own minima or saddles.", "search": "The structures were proposed by the potential PET-MAD (PET-MAD-S 1.6, learned from r²SCAN without spin), with D3(BJ) added. For binding, the whole precursor was dropped on the layer from up to 32 starts, and the lowest were briefly annealed with the layer. A reaction's own start counts as bound too, unless the potential's way in to it has a hump that would hinder it. A lower start behind such a hump is noted, or listed as a reaction if it binds by over 1.8 eV. Each search's energies count from the lowest, in DFT, of a few forms of the layer alone, among them any lower one that it had itself made. These reactions were searched, unless a note says otherwise: the sort that is fastest on the clean face and up to two others, at the roomiest places that the layer leaves, and the likeliest of a few sorts of attack on the inhibitor. For each, the precursor was lowered into the layer from up to 32 starts, held with its bonds half made, and annealed. The lowest structures were climbed to saddles, or scanned along those bonds. Where the top was low, the precursor was also drawn back out by stages, to look for a higher point on its way in. DFT then converged the best path's top and its products, but didn't follow the path between them. A saddle has a negative curvature in DFT along the reacting bonds, and may have soft unstable motions besides. Where none was reached, the top is a structure that springs held, without the springs' energy, which can lie above or below the true saddle. Where the way in has a top too, the values are for the one whose free energy at 500 K is estimated to be higher, and each rate takes whichever is higher by its own method and temperature. A second learned potential also annealed some of the best structures, and its structure is used where DFT found that clearly lower. A lower pose or path, or another reaction altogether, may exist.", "warnings": "The optimiser's points go through the program's interface for dynamics, which can warn of a trajectory's energy whenever the search jumps to an unrelated structure. A real change of electronic state at a given structure shows against its single point, and is then listed as a doubt.", "states": "All of these are r²SCAN+rVV10's, unless a key names another method. An atom's number is its place in the cell, and a bonded neighbour is any atom within about 1.3 times the sum of the covalent radii, which at a saddle can be a mere contact. Energies count from the surface before the step, with any arriving gas far away. Atoms' moments are Hirshfeld's. The dipole is the whole cell's, and is positive where its positive end is on top. The room above a site is the mean distance to the inhibitors' nearest heavy atom from points 1.5, 3 and 4.5 Å above it, each counted up to 6 Å. Positions are those of the precursor and the atoms that hold it, with the vacuum along +z.", "rates": "Rates are by transition-state theory, from each named method's energies on r²SCAN+rVV10's structures, with a value for each temperature. The spread is the range of the methods' logarithms. rev-vdW-DF2 and optB88-vdW are close kin, so their agreement shows little. Gases are ideal, with their translation, rigid rotation, symmetry number and spin. Vibrations from the clean face are r²SCAN+rVV10's harmonic ones for the same sort of state without the inhibitor, so they leave out any entropy that crowding takes. Estimated vibrations come from a rule of ours, which turns a gas's rigid motions into soft vibrations and is fitted to calculated ones, so their prefactors are only typical ones. On 919 calculated states, most of them outside that fit, it misses the free energy's thermal part by 12% on average (about 13-fold in a rate at 280 °C), and by far more with bulky ligands, so it's shifted to match a like calculated state where there is one. Every site is taken to cover 0.2 nm², to match the calculated one, to ignore its neighbours and to trap each molecule that strikes it while it's empty. Desorption follows from that by detailed balance. “At once” marks a constant over kT/h, about 10¹³ s⁻¹, where this theory fails and no spread is given. A reaction's rate is how fast an unreacted site is converted for good, if that were its only reaction. A product can fall back until its by-product leaves, or until a further step uses it up, which is assumed to take a second. Only the time that a site spends unreacted is counted, so a rate can exceed that step's. A reaction with no barrier, whose product lies below the bound molecule, is taken straight from the gas, with no wait as that molecule, so its rate is an upper limit. The rate includes the wait for a molecule, so it can't exceed the collisions, and methods that all reach that limit may still differ on the barrier. Tunnelling, other conformers and a weakly bound molecule's free gliding are left out, so the spread isn't the whole error. These are single steps on an ideal face, and not rates of growth."}, "known_errors": ["This method's transition states missed our check against measurements: r²SCAN+rVV10 put 18 of 19, mostly of small molecules on silicon and metals, lower against the gas than experiments do, and was off by 0.38 eV on average (76% of their mean size, or 3.7 decades in a rate at 250 °C), and rev-vdW-DF2 by 0.30 eV (59%). A second check judged r²SCAN+rVV10's mean errors by pass marks that we fixed beforehand. Its measurements are mostly of small molecules, and its desorptions mostly of weakly bound ones, near 200 K. The 55 free-energy barriers to desorption from metals were 22% off, mostly too high, which passes, but is no better than guessing one value for all (rev-vdW-DF2 was 30% off, mostly too low, and misses). Without Au and Ag r²SCAN+rVV10's error is 32%, which would miss. The 31 on bare oxides and graphite were 18% off, which passes (rev-vdW-DF2 was 29% off, and misses). The 20 prefactors of desorption were 1.5 decades off, mostly too high, which only just passes, but is no better than guessing one value for all. The 16 free-energy barriers to a first reaction on metals were 26% off, mostly too low, which misses (rev-vdW-DF2 was 26% off, mostly too low, and misses). The 14 free-energy barriers to a layer's decomposition on metals were 51% off, mostly too high, which misses, and is no better than guessing one value for all (rev-vdW-DF2 was 50% off, and misses). The worst was four times too high, in a perfect layer that left its fragments no free site, and 3 more layers gave no value. The 10 chances that a precursor reacts at a collision were 4.2 decades off, too high in 8, which misses, and is no better than guessing one value for all (rev-vdW-DF2 was 4.0 decades off, too high in 8, and misses). About half of those references are our estimates from the dose that saturates a face, whereas the calculation is for its best site. The 12 chances that H₂ or CH₄ reacts at a collision with a metal were 1.6 decades off, too high in 12, which passes (rev-vdW-DF2 was 1.0 decades off, too high in 10, and passes). The 43 full layers' densities were 27% off, which misses. On metals the outcome was right for 42 of 43 molecules that react on heating, and 18 of 27 that leave whole, which misses. Another 5 of its slowest cases hadn't ended. No rate was checked for a precursor of Mo, Ru or Hf, on a native oxide, or for any precursor on a layer.", "The layer is one packing in a small periodic cell, on an ideal slab, and a missing molecule repeats in every cell. A real layer has a range of gaps, and boundaries and dirt, and can spread aside to make room. A co-reactant can also change it, as by hydrolysing a silane's remaining ligands. So these numbers don't say whether a real film grows. No barrier in a layer has been checked against a measurement.", "Forty cases on layers were searched again, from another seed and with twice the effort. In r²SCAN+rVV10, 76 bound states moved by 0.06 eV on average (5% of the binding), and three were lower by 0.2 to 0.9 eV. 126 reactions' tops moved by 0.15 eV (13% of their mean distance from the gas's level): 12 were lower by 0.2 to 1.3 eV, and 14 higher by 0.2 to 1.0. So the fastest rate at 250 °C moved over a hundredfold on 17 of 75 faces. Both searches share their potentials and their rules for sites, and can miss the same path.", "Outside the rates, energies are electronic ones, extrapolated to no smearing, with no zero-point, thermal or entropy terms and no spin–orbit coupling. They hold for this slab and coverage, and the slab's size wasn't varied for this case.", "These are calculated steps on ideal slabs, and no forecast of whether or where a film grows, even where the methods agree. A rule that we built on such steps called 22 of 50 published cases of selective deposition rightly (44%), where always saying “no selectivity” gets 25."], "on_the_full_layer": {"the_layer_alone": {"room_above_the_roomiest_site_Å": 2.4, "work_function_eV": 5.98, "dipole_e_Å": -0.77}, "binding": {"notes_on_the_results": {"doubts": ["No sound bound state of the whole precursor was found, but a pose reacted as DFT relaxed it."]}}, "reactions": [{"sort": "scission of its Mo–Cl bond", "equation": "MoCl₅ → MoCl₄* + Cl*", "outcome": "DFT relaxed its product. The proposed top lay beyond that, and DFT found no saddle or crest near it.", "values": [{"quantity": "reaction energy with all the products on the surface, from the layer and the gas apart", "eV": {"r²SCAN+rVV10": -1.42, "optB88-vdW": -0.7, "rev-vdW-DF2": -0.64}, "agreement": "The slab's 3 methods with dispersion agree on the sign, and span 0.78 eV, or 55% of r²SCAN+rVV10's value."}], "states": [{"state": "the products on the surface", "energy_eV": -1.42, "lengths_Å": {"Mo120–Cl123": 2.75, "Mo120–W83": 3.08, "Cl123–W78": 2.62}, "height_of_its_Mo_above_the_undisturbed_layer's_highest_heavy_atom_Å": -0.9, "bonded_neighbours_Å": {"W78": "O91 2.00, Cl123 2.62, 10 W at 2.64 to 3.16, Mo120 3.29", "W83": "O92 2.09, 10 W at 2.64 to 3.44, C93 2.67, Cl124 2.69, Mo120 3.08", "Mo120": "Cl122 2.26, Cl121 2.31, Cl125 2.43, Cl124 2.47, Cl123 2.75, O92 2.38, W83 3.08, W78 3.29", "Cl123": "W66 2.46, W78 2.62, W82 2.64, Mo120 2.75"}, "bader_charges_e": {"W78": 0.47, "W83": 0.37, "Mo120": 1.61, "Cl123": -0.55}, "moments_muB": {"cell": 2.32, "W78": 0.0, "W83": -0.02, "Mo120": 1.83, "Cl123": 0.02}, "work_function_eV": 6.22, "dipole_e_Å": -0.96}], "notes_on_the_results": {"doubts": ["No top was located before its product, and none is given. A constrained structure beyond that product stands in for one in its rates, which would be about the same without it."]}}, {"sort": "an attack at the O that anchors the inhibitor, with a ligand going to the face's W", "equation": "[O]* + MoCl₅ → Cl* + [O]MoCl₄*", "outcome": "No barrier to the change of bonds was calculated, since in the learned potential this path's top lay over 0.4 eV under the gas, and the precursor didn't stay whole at its start.", "doubts": ["Some of these results are doubtful; see the notes after them."], "values": [{"quantity": "reaction energy with all the products on the surface, from the layer and the gas apart", "eV": {"r²SCAN+rVV10": -2.18, "optB88-vdW": -1.7, "rev-vdW-DF2": -1.54}, "agreement": "The slab's 3 methods with dispersion agree on the sign, and span 0.64 eV, or 29% of r²SCAN+rVV10's value."}, {"quantity": "reaction energy with its last product in the gas, from the layer and the gas apart", "eV": {"r²SCAN+rVV10": -0.06, "optB88-vdW": -0.14, "rev-vdW-DF2": -0.19}, "agreement": "The slab's 3 methods with dispersion agree on the sign, and span 0.13 eV, about a value near zero."}], "states": [{"state": "the products on the surface", "energy_eV": -2.18, "lengths_Å": {"Mo120–O112": 1.93, "Mo120–Cl121": 3.51, "Cl121–W78": 2.52}, "height_of_its_Mo_above_the_undisturbed_layer's_highest_heavy_atom_Å": -0.4, "bonded_neighbours_Å": {"W78": "O91 2.02, Cl121 2.52, 10 W at 2.65 to 3.11", "O112": "Mo120 1.93, W71 2.06, W66 2.09", "Mo120": "O112 1.93, Cl125 2.23, Cl124 2.24, Cl123 2.24, Cl122 2.74", "Cl121": "W66 2.49, W78 2.52, W82 2.54"}, "bader_charges_e": {"W78": 0.49, "O112": -1.15, "Mo120": 1.97, "Cl121": -0.54}, "moments_muB": {"cell": 1.76, "W78": 0.0, "O112": 0.01, "Mo120": 1.41, "Cl121": 0.0}, "work_function_eV": 5.97, "dipole_e_Å": -0.75}, {"state": "the surface without what leaves", "energy_eV": -0.06, "lengths_Å": {"Cl121–W78": 2.56}, "bonded_neighbours_Å": {"W78": "O91 2.02, Cl121 2.56, 10 W at 2.65 to 3.12", "Cl121": "W66 2.46, W78 2.56, W82 2.60"}, "bader_charges_e": {"W78": 0.5, "Cl121": -0.55}, "work_function_eV": 5.83, "dipole_e_Å": -0.64}], "notes_on_the_results": {"doubts": ["Bonds that the equation doesn't show have changed in the products on the surface (Mo120–Cl122 parted), and its energy includes that."]}}, {"sort": "the reaction of a pose as DFT relaxed it", "equation": "MoCl₅ → its products* (Mo–Cl parted)", "outcome": "A pose that the learned potential had reached from the gas, with springs keeping the precursor whole, reacted as DFT relaxed it. No barrier before that pose was searched for.", "values": [{"quantity": "reaction energy with all the products on the surface, from the layer and the gas apart", "eV": {"r²SCAN+rVV10": -2.39, "optB88-vdW": -1.98, "rev-vdW-DF2": -1.81}, "agreement": "The slab's 3 methods with dispersion agree on the sign, and span 0.58 eV, or 24% of r²SCAN+rVV10's value."}], "states": [{"state": "the products on the surface", "energy_eV": -2.39, "height_of_its_Mo_above_the_undisturbed_layer's_highest_heavy_atom_Å": -0.3, "bonded_neighbours_Å": {"Mo120": "O112 1.91, Cl122 2.22, Cl125 2.24, Cl121 2.25, Cl124 2.67"}, "bader_charges_e": {"Mo120": 1.99}, "moments_muB": {"cell": 1.56, "Mo120": 1.31}, "work_function_eV": 5.96, "dipole_e_Å": -0.74}], "positions_Å": {"the products on the surface": "W66 -0.53 8.17 12.68; W67 -0.78 10.99 12.64; W78 -3.05 7.09 12.63; W82 -0.36 5.47 12.75; W83 -3.19 9.81 12.77; O112 0.58 8.88 14.30; Mo120 0.30 9.20 16.16; Cl121 -1.27 8.39 17.54; Cl122 0.83 11.27 16.78; Cl123 -1.47 6.87 14.59; Cl124 -1.77 10.33 14.90; Cl125 2.09 8.26 17.13"}}], "rates": {"celsius": [250, 400, 550], "gas_pressure_Pa": 10, "log10_collisions_with_a_site_per_second": [4.1, 4.1, 4.0], "reactions": [{"equation": "MoCl₅ → MoCl₄* + Cl*", "note": "A constrained structure stands in for its transition state, so its rate is rough. By r²SCAN+rVV10 at 250 °C its product mostly falls back, so its rate rests on the assumed further step, and would be higher if that is quicker.", "vibrations": "from the clean face", "log10_rate_per_site_per_second_if_it_were_the_only_reaction": {"r²SCAN+rVV10": [-1.2, -4.0, -5.8], "rev-vdW-DF2": [-8.7, -9.9, -10.6], "optB88-vdW": [-8.1, -9.4, -10.2], "spread": [7.5, 5.9, 4.8]}}, {"equation": "[O]* + MoCl₅ → Cl* + [O]MoCl₄*, where the inhibitor's group is in square brackets", "note": "No barrier was found on the path to its product. By r²SCAN+rVV10 at 400 °C its product mostly falls back, so its rate rests on the assumed further step, and would be higher if that is quicker.", "vibrations": "estimated", "log10_rate_per_site_per_second_if_it_were_the_only_reaction": {"r²SCAN+rVV10": [4.1, 1.7, -1.1], "rev-vdW-DF2": [-0.1, -3.2, -5.1], "optB88-vdW": [1.5, -2.0, -4.1], "spread": [4.2, 4.9, 4.0]}}, {"equation": "MoCl₅ → its products* (Mo–Cl parted)", "note": "No barrier was found on the path to its product. By r²SCAN+rVV10 at 400 °C its product mostly falls back, so its rate rests on the assumed further step, and would be higher if that is quicker.", "vibrations": "estimated", "log10_rate_of_first_reaching_its_product_per_site_per_second": {"r²SCAN+rVV10": [4.1, 4.1, 4.0], "rev-vdW-DF2": [4.1, 4.1, 4.0], "optB88-vdW": [4.1, 4.1, 4.0], "spread": [0.0, 0.0, 0.0]}, "log10_rate_per_site_per_second_if_it_were_the_only_reaction": {"r²SCAN+rVV10": [4.1, 3.2, 0.1], "rev-vdW-DF2": [2.6, -1.1, -3.4], "optB88-vdW": [3.9, 0.2, -2.4], "spread": [1.5, 4.3, 3.5]}}]}}, "on_the_layer_with_one_molecule_missing": {"the_layer_alone": {"room_above_the_roomiest_site_Å": 2.6, "work_function_eV": 5.65, "dipole_e_Å": -0.5}, "binding": {"value": {"quantity": "adsorption energy of the whole precursor, which is negative where it binds", "eV": {"r²SCAN+rVV10": -2.65, "optB88-vdW": -2.21, "rev-vdW-DF2": -2.06}, "agreement": "The slab's 3 methods with dispersion agree on the sign, and span 0.59 eV, or 22% of r²SCAN+rVV10's value."}, "held_by": "bonding of its Cl to the face's W", "shortest_distances_Å": {"its Cl to the face's W": 2.56}, "height_of_its_Mo_above_the_undisturbed_layer's_highest_heavy_atom_Å": 0.3, "bader_charge_of_the_bound_molecule_e": -0.7}, "reactions": [{"sort": "scission of its Mo–Cl bond", "equation": "MoCl₅ → MoCl₄* + Cl*"}, {"sort": "the reaction of a pose as DFT relaxed it", "equation": "MoCl₅ → its products* (Mo–Cl parted)", "outcome": "A pose that the learned potential had reached from the gas, with springs keeping the precursor whole, reacted as DFT relaxed it. No barrier before that pose was searched for.", "values": [{"quantity": "reaction energy with all the products on the surface, from the layer and the gas apart", "eV": {"r²SCAN+rVV10": -3.19, "optB88-vdW": -2.7, "rev-vdW-DF2": -2.79}, "agreement": "The slab's 3 methods with dispersion agree on the sign, and span 0.49 eV, or 15% of r²SCAN+rVV10's value."}], "states": [{"state": "the products on the surface", "energy_eV": -3.19, "height_of_its_Mo_above_the_undisturbed_layer's_highest_heavy_atom_Å": -1.3, "bonded_neighbours_Å": {"Mo113": "Cl118 2.25, Cl114 2.30, Cl115 2.41, Cl117 2.54, W70 2.68, W75 2.90, W79 3.11"}, "bader_charges_e": {"Mo113": 1.25}, "work_function_eV": 5.74, "dipole_e_Å": -0.57}], "positions_Å": {"the products on the surface": "W69 4.72 4.90 12.74; W70 4.62 7.61 12.75; W74 7.32 6.03 12.80; W75 4.50 10.33 12.89; W76 4.46 13.13 12.67; W79 7.18 8.74 12.85; W80 6.93 11.58 12.69; Mo113 5.11 8.65 15.17; Cl114 6.54 9.72 16.63; Cl115 4.57 6.30 15.04; Cl116 5.31 11.87 14.62; Cl117 7.32 7.43 14.90; Cl118 3.33 9.34 16.38"}}], "not_searched": ["No further reaction was searched, since in the learned potential the precursor reacts freely with the face itself."], "rates": {"celsius": [250, 400, 550], "gas_pressure_Pa": 10, "log10_collisions_with_a_site_per_second": [4.1, 4.1, 4.0], "the_whole_molecule": {"vibrations": "estimated", "entropy_of_adsorption_J_per_mol_K_at_400_C_and_1_bar": -207, "desorption": {"log10_prefactor_per_second_at_400_C": 18.7, "arrhenius_activation_energy_eV_at_400_C": {"r²SCAN+rVV10": 2.57, "rev-vdW-DF2": 1.97, "optB88-vdW": 2.12}, "log10_rate_constant_per_second": {"r²SCAN+rVV10": [-6.1, -0.5, 2.9], "rev-vdW-DF2": [-0.4, 3.9, 6.6], "optB88-vdW": [-1.8, 2.8, 5.7], "spread": [5.7, 4.4, 3.7]}}, "log10_share_of_sites_taken_if_it_did_not_react": {"r²SCAN+rVV10": [0.0, 0.0, 0.0], "rev-vdW-DF2": [0.0, -0.2, -2.5], "optB88-vdW": [0.0, 0.0, -1.6], "spread": [0.0, 0.2, 2.5]}}, "reactions": [{"equation": "MoCl₅ → MoCl₄* + Cl*"}, {"equation": "MoCl₅ → its products* (Mo–Cl parted)", "note": "No barrier was found on the path to its product, so its rate is an upper limit.", "vibrations": "estimated", "log10_chance_that_a_colliding_molecule_reacts_before_it_leaves": {"r²SCAN+rVV10": [0.0, 0.0, 0.0], "rev-vdW-DF2": [0.0, 0.0, -1.5], "optB88-vdW": [0.0, 0.0, -2.0], "spread": [0.0, 0.0, 2.0]}, "log10_rate_per_site_per_second_if_it_were_the_only_reaction": {"r²SCAN+rVV10": [4.1, 4.1, 4.0], "rev-vdW-DF2": [4.1, 4.1, 2.5], "optB88-vdW": [4.1, 4.1, 2.0], "spread": [0.0, 0.0, 2.0]}}]}}, "run_times": ["annealing of the layer with the learned potential PET-MAD and D3(BJ), 2 runs (112 to 119 atoms): 520 to 561 s each on 16 vCPUs (AMD EPYC).", "search for the precursor's poses on the layer with the learned potential PET-MAD and D3(BJ), 2 runs (118 to 125 atoms): 597 to 698 s each on 16 vCPUs (AMD EPYC).", "search for the precursor's reaction in the layer with the learned potential PET-MAD and D3(BJ), 3 runs (118 to 125 atoms): 2,026 to 2,851 s each on 16 vCPUs (AMD EPYC).", "r²SCAN+rVV10 relaxation of a molecule in the DFT code, with the learned potential PET-MAD choosing the steps, 2 runs (6 atoms): 74 to 93 s each on 8 vCPUs (AMD EPYC, Intel Xeon).", "r²SCAN+rVV10 single point of a molecule in the DFT code, with a search for lower electronic states, 2 runs (6 atoms): 69 to 97 s each on 8 vCPUs (AMD EPYC, Intel Xeon).", "r²SCAN+rVV10 relaxation, with the learned potential PET-MAD choosing the steps, 12 runs (118 to 125 atoms): 417 to 1,272 s each on 32 vCPUs (AMD EPYC, Intel Xeon).", "r²SCAN+rVV10 single point, with a search for lower electronic states, 8 runs (118 to 125 atoms): 351 to 1,568 s each on 32 vCPUs (AMD EPYC, Intel Xeon).", "r²SCAN+rVV10 relaxation, with the learned potential PET-MAD choosing the steps, 5 runs (112 to 119 atoms): 242 to 746 s each on 16 vCPUs (Intel Xeon).", "r²SCAN+rVV10 single point, with a search for lower electronic states, 3 runs (112 to 119 atoms): 1,575 to 2,373 s each on 16 vCPUs (AMD EPYC, Intel Xeon).", "r²SCAN+rVV10 search for a saddle in the DFT code, with the learned potential PET-MAD choosing the steps, 3 runs (118 to 125 atoms): 1,758 to 4,793 s each on 32 vCPUs (AMD EPYC, Intel Xeon).", "anneals by molecular dynamics, and relaxations with a learned potential, and not DFT, 4 runs (118 to 125 atoms): 148 to 255 s each on one shared H100.", "rev-vdW-DF2 single point, with a search for lower electronic states, 6 runs (112 to 119 atoms): 538 to 2,545 s each on 16 vCPUs (AMD EPYC, Intel Xeon).", "optB88-vdW single point, with a search for lower electronic states, 6 runs (112 to 119 atoms): 645 to 2,358 s each on 16 vCPUs (AMD EPYC, Intel Xeon).", "rev-vdW-DF2 single point of a molecule in the DFT code, with a search for lower electronic states, 2 runs (6 atoms): 17 to 44 s each on 8 vCPUs (AMD EPYC).", "optB88-vdW single point of a molecule in the DFT code, with a search for lower electronic states, 2 runs (6 atoms): 19 to 38 s each on 8 vCPUs (AMD EPYC).", "rev-vdW-DF2 single point, with a search for lower electronic states, 5 runs (118 to 125 atoms): 307 to 1,544 s each on 32 vCPUs (AMD EPYC, Intel Xeon).", "optB88-vdW single point, with a search for lower electronic states, 5 runs (118 to 125 atoms): 242 to 551 s each on 32 vCPUs (AMD EPYC, Intel Xeon)."]}